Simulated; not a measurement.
{"formula": "MnGe2", "space_group": "I4/mcm", "property": "electric field gradients and quadrupole couplings", "method": {"name": "r²SCAN", "program": "dft", "known_error": "In our tests on 74 crystals, none a known magnet or with a U, 83 quadrupole couplings lay typically 10% from the measured ones, but small ones can be far off, and in four salts with nearly degenerate d orbitals Fe's Mössbauer splittings were mostly 1.6 to 3 times too large."}, "notes": ["The gradients are for atoms at rest. Vzz is the tensor's principal value of largest size. A coupling is the size of eQVzz/h, for the isotope's tabulated quadrupole moment Q (Stone, IAEA, INDC(NDS)-0833, 2021).", "The remaining notes are on the crystal's structure and ground state.", "r²SCAN can give a metal moments that are too large, or that the real one lacks, and can choose the wrong order."], "caution": "Some of these results are doubtful; see the notes after them.", "structure": {"cell": {"a": 6.015, "c": 5.041}, "sites": [["Mn", "4a", 0, 0, 0.25], ["Ge", "8h", 0.1551, 0.6551, 0]], "relaxed_in": "r²SCAN", "starting_structure": "a calculated one from the Materials Project"}, "values": {"sites": {"Mn": {"Vzz_1e21_V_per_m2": -5.02, "asymmetry": 0.18, "Vzz_axis": "along c (towards a neighbouring Mn)", "isotope": "55Mn", "quadrupole_coupling_size_MHz": 40.1, "highest_NQR_line_MHz": 11.9}, "Ge": {"Vzz_1e21_V_per_m2": -12.2, "asymmetry": 0.05, "isotope": "73Ge", "quadrupole_coupling_size_MHz": 58.0, "highest_NQR_line_MHz": 9.66}}}, "ground_state": {"method": "r²SCAN", "program": "dft", "energy_above_hull_meV_per_atom": 172, "magnetic_order": "antiferromagnetic"}, "notes_on_the_results": {"notes": ["By Löwdin's projections, Mn's d orbitals hold 5.86 electrons, and dxy + dx²−y² − (dxz + dyz)/2 − dz² is −0.14, with z along the axis of Vzz. These counts move charge from anions to cations, so they compare only between sites with like neighbours, and to about 0.03 electron. A positive imbalance makes Vzz more positive, but uneven p orbitals, which aren't counted, often outweigh it.", "At Ge, a coarser mesh of k-points may change the gradient by up to a quarter, or by 0.04 × 10²¹ V/m² where it is small.", "The gradients are those of the magnetic state, whose order, uneven filling of the orbitals or slight distortion can give a site a gradient or an asymmetry that the structure's symmetry forbids. Where it makes a site's atoms differ, the largest is given. Vzz runs from −12.2 to −9.6 at Ge. An NQR line leaves out the hyperfine field of that order, which would split it.", "The remaining notes are on the crystal's structure and ground state.", "In its magnetic order, a distortion shifts atoms by up to 0.02 Å, which is averaged out in the structure that is given."]}, "run_times": {"this_property": ["r²SCAN single point with electric field gradients, 2 runs (12 atoms, spin-polarised): 18 s (500 k-points) and 29 s (1,080 k-points) on 16 vCPUs (AMD EPYC).", "r²SCAN single point (12 atoms, 500 k-points, spin-polarised): 24 s on 16 vCPUs (AMD EPYC).", "Together these used 19 vCPU-minutes."]}}